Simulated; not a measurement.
{"formula": "La3Au3Bi4", "space_group": "I-43d", "property": "a calculation that gave no result", "of": {"calculation": "a core-hole calculation", "settings": {"element": "La", "functional": "hse06"}}, "method": {"name": "a core-hole calculation in HSE06, for the crystal as relaxed in r²SCAN+rVV10", "program": "dft"}, "notes": ["The remaining notes are on the crystal's structure and ground state.", "The ground state's band edges weren't searched for again with spin–orbit coupling, so its gap with that may be too wide. The ground state's two gaps alone don't show whether spin–orbit coupling has inverted the bands.", "Without spin–orbit coupling, the gap in r²SCAN+rVV10 of a compound of Pb, Bi or Po can be far wider than the real one, as it is in PbTe and Bi₂Te₃.", "With spin–orbit coupling a gap in r²SCAN+rVV10 is usually too narrow, unless the bands are inverted, so it needn't be nearer the real one than the gap without."], "structure": {"cell": {"a": 10.334}, "sites": [["La", "12a", 0.375, 0, 0.25], ["Au", "12b", 0.875, 0, 0.25], ["Bi", "16c", 0.0874, 0.0874, 0.0874]], "relaxed_in": "r²SCAN+rVV10", "starting_structure": "a calculated one from the Materials Project"}, "ground_state": {"method": "r²SCAN+rVV10", "program": "dft", "energy_above_hull_meV_per_atom": 0, "magnetic_order": "none"}, "notes_on_the_results": {"notes": ["The DFT code gave no binding energy, since with the hole the supercell's moments or occupations changed by more than it allows for a hole."]}, "run_times": {"this_calculation": ["HSE06 single point (20 atoms, 16 k-points): 62 s on 16 vCPUs (AMD EPYC).", "r²SCAN DFPT permittivity and Born charges with their ground state (20 atoms, 4×4×4 k-mesh, 6×6×6 k-mesh for the density and further k-points of its own for the field's response): 3.4 min on 16 vCPUs (AMD EPYC).", "pydefect, image-charge correction: 3 s on 4 vCPUs (AMD EPYC).", "HSE06 ΔSCF core-level binding energy from a ground state and a spin-polarised core-hole run, with its final state rejected (40 atoms, 2×2×2 k-mesh): 2.0 h on 32 vCPUs (Intel Xeon).", "Together these used 64 vCPU-hours."]}}